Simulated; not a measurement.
{"formula": "Rb3VCl6", "space_group": "C2/c", "property": "orbital make-up of the electronic states", "method": {"name": "r²SCAN+U+rVV10 (U = 1 eV on V), with Löwdin's projections of the states", "program": "our DFT code", "known_error": "In our tests on eleven compounds of Cr to Ni, VASP's U, which acts on other orbitals than our DFT code's, gave the d states 1 to 9 points more of the valence edge, in one made the lowest empty state another band's, and moved the d states' centre up by up to 0.4 eV and the anion's p down by up to 0.6 in the five where those were compared, while another choice of orbitals often changes a share by 10 to 60% of itself."}, "notes": ["Our DFT code projects the states on free atoms' orbitals, made orthogonal by Löwdin's method, and our own script averages over energy, so counts and shares are approximate.", "A shell's centre is the mean energy of the middle 80% of its filled states, over all its element's atoms, and its marks are the means around their 10% and 90% points. Its count includes its share of the bonds, so a formally empty shell has one too.", "Energies are from the valence-band top, and states are counted down to −17 eV. A shell may have gaps between its marks, so its centre is a mean and needn't be a level. Weight in a distant band can pull a mark far out, and the centre too.", "The U lowers the filled states of the shell that it acts on and raises the empty ones, so these figures depend on its size.", "The shares of the highest filled and the lowest empty state are means over any states that are degenerate with them. Those within 0.3 eV can differ, since a flatter band nearby can outweigh that state.", "The rest of the states lies in shells that aren't named, such as most elements' outer s, or in no orbital, as between the atoms. Most metals' empty p shells aren't projected on, so their neighbours' counts and shares take in part of that weight.", "These states are calculated without spin–orbit coupling, which would split Rb 4p.", "The remaining notes are on the crystal's structure and ground state.", "In our tests on five chlorides and bromides, the gap in r²SCAN with a U was up to 1.5 eV too narrow.", "r²SCAN+U+rVV10 can choose the wrong magnetic order, or give one to a crystal that really has none."], "caution": "The crystal's structure or ground state is in some doubt; see the notes after the results.", "structure": {"cell": {"a": 25.002, "b": 7.593, "c": 12.135, "beta": 99.89}, "sites": [["Rb", "8f", 0.0515, 0.2487, 0.9339], ["Rb", "8f", 0.1539, 0.3165, 0.6458], ["Rb", "8f", 0.1617, 0.1885, 0.2991], ["V", "4c", 0.25, 0.25, 0], ["V", "4e", 0, 0.2189, 0.25], ["Cl", "8f", 0.0552, 0.0118, 0.689], ["Cl", "8f", 0.0551, 0.4443, 0.1847], ["Cl", "8f", 0.0563, 0.2244, 0.4285], ["Cl", "8f", 0.1758, 0.4404, 0.9226], ["Cl", "8f", 0.1825, 0.0441, 0.035], ["Cl", "8f", 0.2499, 0.1176, 0.82]], "relaxed_in": "r²SCAN+U+rVV10 (U = 1 eV on V)", "starting_structure": "a calculated one from the Materials Cloud three-dimensional crystals database, as copied in the data set Massive Atomic Diversity"}, "values": {"filled_shells": {"Rb 4p": {"electrons_per_atom": 6.0, "centre_eV": -9.4, "lower_mark_eV": -9.5, "upper_mark_eV": -9.2}, "V 3d": {"electrons_per_atom": 3.4, "centre_eV": -1.78, "lower_mark_eV": -4.4, "upper_mark_eV": -0.1}, "Cl 3p": {"electrons_per_atom": 5.6, "centre_eV": -2.11, "lower_mark_eV": -3.3, "upper_mark_eV": -1.1}}, "shares_within_0.3_eV_of_the_valence_band_top_percent": {"V 3d": 69, "Cl 3p": 29, "the rest": 2}, "shares_within_0.3_eV_of_the_conduction_band_bottom_percent": {"V 3d": 86, "Cl 3p": 12, "the rest": 2}, "shares_of_the_highest_filled_state_percent": {"V 3d": 66, "Cl 3p": 33, "the rest": 2}, "shares_of_the_lowest_empty_state_percent": {"V 3d": 86, "Cl 3p": 12, "the rest": 2}, "other_spins_edge_below_the_valence_band_top_eV": 0.84, "other_spins_edge_above_the_conduction_band_bottom_eV": 1.22, "top_and_bottom_have_opposite_spins": false}, "ground_state": {"method": "r²SCAN+U+rVV10", "program": "our DFT code", "energy_above_hull_meV_per_atom": 0, "magnetic_order": "ferromagnetic", "kind_of_order_is_decided_in_this_method": false}, "notes_on_the_results": {"notes": ["The highest energy at which Rb 4p holds most of the states is −9.19 eV, and the next band begins 4.95 eV above that.", "The remaining notes are on the crystal's structure and ground state.", "The magnetic order is undecided, since the lowest states are too close to rank with confidence.", "The electrons with a U may settle in several states, and this is the lowest that a search found in this cell."]}, "run_times": {"this_property": ["Our DFT code, r²SCAN+U+rVV10 single point with density of states (40 atoms, 48 k-points, 320-point k-mesh for the density of states, spin-polarised): 20 min on 16 vCPUs (AMD EPYC)."]}}